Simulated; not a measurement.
{"formula": "Cd2TeSe", "space_group": "P-4m2", "property": "effective masses", "method": {"name": "r²SCAN+rVV10 without spin–orbit coupling or phonons, as the bare bands' conductivity masses, averaged over each edge's carriers at 300 K", "program": "The DFT code and BoltzTraP2 26.3.1", "known_error": "In our tests against HSE06 with spin–orbit coupling, r²SCAN's mean masses were 8% off for the electrons of 12 semiconductors and 13% off for the holes of nine, which were mostly too light."}, "notes": ["A carrier's mass is the harmonic mean over directions.", "The distance to the next band is the least at one k-point, among the states within 0.1 eV of the edge.", "Spin–orbit coupling on its heavy atoms can change the masses markedly.", "Spin–orbit coupling splits a degenerate valence top, and can make the holes' density-of-states mass lighter.", "The remaining notes are on the crystal's structure and ground state.", "Without spin–orbit coupling, a narrow gap in r²SCAN+rVV10 of a compound of Sb, Te, Hg or Tl can be too wide as well as too narrow.", "With spin–orbit coupling a gap in r²SCAN+rVV10 is usually too narrow, so it needn't be nearer the real one than the gap without."], "values": {"electron_mass_mₑ": 0.099, "electron_masses_by_direction_mₑ": {"in the ab plane": 0.1, "along c": 0.098}, "electron_density_of_states_mass_mₑ": 0.092, "effective_density_of_conduction_states_at_300_K_per_cm3": 7.1e+17, "conduction_bottom_at": "Γ", "distance_to_the_next_conduction_band_eV": 2.16, "hole_mass_mₑ": 0.59, "hole_masses_by_direction_mₑ": {"in the ab plane": 0.55, "along c": 0.7}, "hole_density_of_states_mass_mₑ": 1.3, "effective_density_of_valence_states_at_300_K_per_cm3": 3.9e+19, "valence_top_at": "Γ", "distance_to_the_next_valence_band_eV": 0.0}, "structure": {"cell": {"a": 4.469, "c": 6.289}, "sites": [["Cd", "2g", 0, 0.5, 0.2681], ["Te", "1a", 0, 0, 0], ["Se", "1c", 0.5, 0.5, 0.5]], "relaxed_in": "r²SCAN+rVV10", "starting_structure": "a calculated one from the Materials Project"}, "ground_state": {"method": "r²SCAN+rVV10", "program": "dft", "energy_above_hull_meV_per_atom": 15, "magnetic_order": "none"}, "notes_on_the_results": {"notes": ["Two bands meet at the valence top."]}, "run_times": {"this_property": ["r²SCAN+rVV10 single point with band energies, 4 runs (4 atoms, 245 k-points): from 13 s (bands at 50 k-points) to 27 s (bands at 256 k-points) on 4 vCPUs (AMD EPYC), summing to 85 s.", "r²SCAN+rVV10 single point with band energies, 2 runs (4 atoms, 245 k-points, bands at 320 k-points): 9 to 13 s each on 16 vCPUs.", "BoltzTraP2, band interpolation and Boltzmann transport (4 atoms, 4 bands, 668 irreducible k-points): 27 s on 4 vCPUs (AMD EPYC).", "Together these used 13 vCPU-minutes."]}}